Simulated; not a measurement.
{"fragment": "SiHI2", "formula": "SiHI2", "covered_by": "F*, 16 in the cell, or 10.1 a nm²", "face": "MnP-type RhSi(011)", "about": "Part of a network of reactions for the thermal atomic layer deposition of RhSi on itself. The slab was cut from the crystal at rev-vdW-DF2's lattice (a = 5.570, b = 3.107, c = 6.393 Å), and is 7.0 Å thick, with its lowest 50% of atoms held and Si outermost. In rev-vdW-DF2 it had the lowest surface energy of 38 endings of 9 low-index faces that aren't polar, each in its smallest cell, at chemical potentials midway between those of the film's equilibria with its two neighbouring solids. In rev-vdW-DF2's tests of this slab with Cl, CO and an adatom, a finer k-mesh than the energies' moved an energy of adsorption by up to 0.02 eV (1.2%), and more held layers by 0.05 eV (3.8%), where the percentages are of those energies' mean size. The film is taken to be this form of the crystal, though it may grow in another, or be amorphous.", "method": "Plane-wave PAW DFT in our DFT code. rev-vdW-DF2 made the structures and vibrations, from starts that learned potentials proposed, and r²SCAN+rVV10, optB88-vdW and RPBE are single points on those structures. optB88-vdW is close kin to rev-vdW-DF2, so their agreement shows little. RPBE has no dispersion, so it binds large fragments too weakly, to the slab and to each other. A star marks what is adsorbed. Energies are electronic, with no zero-point energy unless they say so. PET-MAD ran with D3 dispersion. The slab is Rh48Si48, with its lowest 48 atoms held, in a cell of 1.58 nm² by 22.5 Å, with a dipole correction. Its k-mesh is 2×2 shifted for structures and 2×2 shifted for energies, which are extrapolated from a Gaussian smearing of 0.2 eV. Each energy had a search for lower electronic states. rev-vdW-DF2's also tested for a magnet, and the other methods have spin only where it found one. In a bond or a structure the slab's atoms are marked (s) and the layer's (l), and z is from the slab's highest atom under the layer alone. Atoms count as bonded within 1.22 times the sum of their covalent radii plus 0.1 Å, and hollows of different stacking aren't told apart. Wavenumbers are with the slab held still, so by the reduced mass the stretch of a bond to one of its atoms is too low, by up to about half where that atom is much the lighter. The layer is held still too, so the stretch of a heavy atom's bond to one of its light atoms can be several times too low. The layer's copies are spectators, and whatever the equation names is added to them. Every structure has that same count, which stay whole on the slab but are arranged anew, and its energy is taken against the layer alone, as its own search arranged it, which needn't be the lowest way. What is added can squeeze the spectators into the rest of a small cell, which can cost more than on a wide face at this coverage. Only a metal atom that is added, bare or in a complex, may bond to spectators, and not if one of its ligands is their like. Any other bond to one counts as another species, and so as another step. Whether such a layer would form, or last at a process's temperature, isn't tested here.", "the_layer_alone_in_rev-vdW-DF2": {"copies_by_their_bonds": {"F to 1 Si": 13, "F to 1 Rh and 1 Si": 3}, "it_rebuilds_the_face": "It moves atoms of the slab by up to about 1.8 Å."}, "known_errors": ["Against 9 binding energies of H, O and small molecules on Ru, Rh and Ir, derived from measurements, the mean absolute error was 0.33 eV (29% of the mean size) in rev-vdW-DF2, 0.49 (43%) in r²SCAN+rVV10, 0.33 (29%) in optB88-vdW and 0.29 (25%) in RPBE. In rev-vdW-DF2, all of them were too strong. RPBE's error is mostly that of NH₃ and two alkanes, which it binds too weakly or not at all. In rev-vdW-DF2, 7 differences between them of over 0.2 eV (0.61 on average) were 25% off, and 100% had the right sign. So rev-vdW-DF2 missed our pass mark (0.2 eV and 25%, with differences under 50% off and 85% right in sign). Trends between faces are barely tested. No measured case had a halogen, a precursor or a large ligand, or was on Mo or a compound.", "That check is of clean faces. Among spectators only two values were checked, water's binding among O on Ru and CO's barrier to burning among O on Rh (with 0.44 of a layer, against the measured 0.5), and the mean absolute error was 0.18 eV (20% of the mean size) in rev-vdW-DF2, 0.33 (37%) in r²SCAN+rVV10, 0.18 (21%) in optB88-vdW and 0.27 (30%) in RPBE. These are too few for a pass.", "A lower arrangement may exist. A fragment that is no step's reactant has seldom had such a start.", "Of 161 random states and tops on covered faces, a search twice as long from another seed found one lower by over 0.1 eV for 29 (18%), by 1.12 eV at most, and only a higher one for 25. It found one for 1 of the 2 that had none.", "In 14 random cases with no spin in the narrower cells, VASP's r²SCAN+rVV10 gave the saddles' heights over their two ends within 0.008 eV of this program's on average (1.0% of their mean size), and 0.04 eV at worst."], "search": "The learned potential PET-MAD relaxed 120 starts, and then 64 changes to the lowest. Some were set aside, as a spectator rose out of contact with the slab (20 starts); it broke up (16 starts); one of the slab's atoms left its site (12 starts); it bonded to a spectator (6 starts). Another learned potential relaxed the lowest again. DFT relaxed 2 of the proposed structures.", "reaction": "2 HI(g) + SiH4(g) → SiHI2* + 2.5 H2(g)", "its_energy_eV": {"covered": {"rev-vdW-DF2": -3.48, "r²SCAN+rVV10": -3.79, "optB88-vdW": -3.36, "RPBE": -1.69, "range": "2.10 eV, 68% of their mean size (0.43 eV without RPBE)", "signs": "agree"}}, "in_rev-vdW-DF2": {"bonded": "Si to 2 Rh; H to 1 Rh; I to 2 Rh", "bonds_to_the_slab_Å": {"Si2–Rh(s)": [2.31, 2.46], "H3–Rh(s)": [1.64], "I4–Rh(s)": [2.73, 2.77]}, "own_bonds_Å": {"I1–Si2": 2.42, "Si2–H3": 1.76, "Si2–I4": 2.7}, "bader_charge_e": 0.71, "bader_charges_e": {"I1": -0.31, "Si2": 1.32, "H3": -0.26, "I4": -0.04}, "work_function_eV": {"the_layer_alone": 6.75, "with_it": 6.04}, "wavenumbers_cm-1": "36 48 75 90 104 117 224 258 425 438 837 1733", "to_the_nearest_spectators_Å": ["I4–F(l) 3.15", "I1–F(l) 3.31", "I4–F(l) 3.35"], "structure_Å": "I1 0.00 0.00 2.19; Si2 0.50 0.77 -0.05; H3 -0.94 1.73 -0.38; I4 1.96 2.99 0.44; Rh(s) -0.94 1.31 -1.97; Rh(s) 1.16 -0.53 -1.84; Rh(s) 3.35 2.70 -1.94; Rh(s) 0.86 4.08 -1.80; F(l) 3.36 0.17 0.66; F(l) -2.90 0.24 0.61; F(l) -1.33 3.56 0.67"}, "notes": ["So that value says nothing of the layer's effect, and isn't given."], "notes_on_the_results": {"doubts": ["SiHI2*, with the layer, moves an atom of the slab by about 1.82 Å, so it doesn't simply lie on the face as that was cut."]}, "run_times": ["a search for a fragment's layers with the learned potential PET-MAD (128 atoms): 7,575 s on 16 vCPUs (AMD EPYC).", "anneals by molecular dynamics, and relaxations with a learned potential, and not DFT (112 atoms): 118 s on one shared H100.", "relaxations with a learned potential, and not DFT, 2 runs (112 to 116 atoms): 2 to 3 s each on one shared H100.", "rev-vdW-DF2 relaxation of a slab in our DFT code, 7 runs (112 to 116 atoms): 119 to 319 s each on 16 vCPUs (AMD EPYC, Intel Xeon).", "rev-vdW-DF2 single point on a slab in our DFT code, with a search for lower electronic states, 5 runs (112 to 116 atoms): 31 to 396 s each on 16 vCPUs (AMD EPYC, Intel Xeon).", "a search for a fragment's poses with the learned potential PET-MAD (100 atoms): 357 s on 16 vCPUs (AMD EPYC).", "a search for a fragment's poses among spectators with the learned potential PET-MAD (116 atoms): 1,047 s on 16 vCPUs (AMD EPYC).", "r²SCAN+rVV10 single point on a slab in our DFT code, with a search for lower electronic states, 3 runs (112 to 116 atoms): 185 to 248 s each on 16 vCPUs (AMD EPYC).", "optB88-vdW single point on a slab in our DFT code, with a search for lower electronic states, 3 runs (112 to 116 atoms): 39 to 75 s each on 16 vCPUs (AMD EPYC, Intel Xeon).", "RPBE single point on a slab in our DFT code, with a search for lower electronic states, 3 runs (112 to 116 atoms): 31 to 75 s each on 16 vCPUs (AMD EPYC, Intel Xeon).", "rev-vdW-DF2 force constants of an adsorbate by finite differences in our DFT code (116 atoms): 424 s on 16 vCPUs (AMD EPYC)."]}